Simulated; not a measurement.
{"formula": "CaRu2Ge2", "space_group": "I4/mmm", "property": "electric field gradients and quadrupole couplings", "method": {"name": "r²SCAN", "program": "dft", "known_error": "In our tests on 74 crystals, 83 quadrupole couplings of various elements lay typically 10% from the measured ones, and within 25% four times in five, though small ones can be far off."}, "notes": ["The gradients are for atoms at rest. Vzz is the tensor's principal value of largest size. A coupling is the size of eQVzz/h, for the isotope's tabulated quadrupole moment Q (Stone, IAEA, INDC(NDS)-0833, 2021)."], "caution": "Some of these results are doubtful; see the notes after them.", "values": {"sites": {"Ca": {"Vzz_1e21_V_per_m2": -3.55, "asymmetry": 0.0, "Vzz_axis": "along c (towards a neighbouring Ge)", "isotope": "43Ca", "quadrupole_coupling_size_MHz": 3.5, "highest_NQR_line_MHz": 0.75}, "Ru": {"Vzz_1e21_V_per_m2": 6.97, "asymmetry": 0.0, "isotope": "101Ru", "quadrupole_coupling_size_MHz": 77.5, "highest_NQR_line_MHz": 23.2}, "Ge": {"Vzz_1e21_V_per_m2": 8.01, "asymmetry": 0.0, "isotope": "73Ge", "quadrupole_coupling_size_MHz": 38.0, "highest_NQR_line_MHz": 6.33}}}, "structure": {"cell": {"a": 4.259, "c": 9.948}, "sites": [["Ca", "2a", 0, 0, 0], ["Ru", "4d", 0, 0.5, 0.25], ["Ge", "4e", 0, 0, 0.3662]], "relaxed_in": "r²SCAN", "starting_structure": "a calculated one from the Materials Project"}, "ground_state": {"method": "r²SCAN", "program": "dft", "energy_above_hull_meV_per_atom": 0, "magnetic_order": "none"}, "notes_on_the_results": {"notes": ["At Ru and Ge, a coarser mesh of k-points may change the gradient by up to a quarter, or by 0.04 × 10²¹ V/m² where it is small.", "The remaining notes are on the crystal's structure and ground state.", "Learned potentials relaxed some other structures of this formula and put them higher, and DFT didn't calculate them, so one may still be lower."]}, "run_times": {"this_property": ["r²SCAN single point with electric field gradients, 2 runs (5 atoms): 9 s (2,025 k-points) and 27 s (4,500 k-points) on 4 vCPUs."]}}